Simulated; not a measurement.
{"formula": "Cs2Ag2VTe4", "space_group": "C222", "property": "Bader charges", "method": {"name": "r²SCAN+rVV10, with Bader's analysis of the density", "program": "our DFT code", "known_error": "In our tests on over 100 crystals, our DFT code's and VASP's mean charges of an element differed by 0.01 e in the median, and by about 0.3 e at most, in perchlorates, where our DFT code's match a calculation with all the electrons."}, "notes": ["A Bader charge is not an oxidation state: in a salt it's usually smaller, and in an alloy it also counts how the atoms share the space.", "Our own script averages the atoms' charges, and gives any maximum of the density on a bond between two like atoms of a non-metal or metalloid to those atoms.", "Electrons between the atoms, as in an electride, count as an atom's unless the density has a maximum there.", "The values leave out spin–orbit coupling.", "The remaining notes are on the crystal's structure and ground state.", "r²SCAN+rVV10 can give a metal moments that are too large, or that the real one lacks, and can choose the wrong order."], "caution": "The crystal's structure or ground state is in some doubt; see the notes after the results.", "structure": {"cell": {"a": 6.562, "b": 14.724, "c": 6.525}, "sites": [["Cs", "4k", 0.25, 0.25, 0.2687], ["Ag", "2a", 0, 0, 0], ["Ag", "2c", 0.5, 0, 0.5], ["V", "2b", 0, 0.5, 0], ["Te", "8l", 0.2283, 0.396, 0.7738]], "relaxed_in": "r²SCAN+rVV10", "starting_structure": "a calculated one, made by putting other elements into a structure from the Materials Project or the Crystallography Open Database and relaxing it with the learned potential PET-OMat"}, "values": {"mean_charges_e": {"Cs": 0.78, "Ag": 0.09, "V": 1.19, "Te": -0.73}, "mean_basin_volumes_Å3": {"Cs": 38.6, "Ag": 24.3, "V": 12.9, "Te": 44.1}}, "ground_state": {"method": "r²SCAN+rVV10", "program": "our DFT code", "energy_above_hull_meV_per_atom": 10, "magnetic_order": "ferromagnetic", "kind_of_order_is_decided_in_this_method": false}, "notes_on_the_results": {"notes": ["The remaining notes are on the crystal's structure and ground state.", "The magnetic order is undecided, since the lowest states are too close to rank with confidence."]}, "run_times": {"this_property": ["Our DFT code, r²SCAN+rVV10 single point with Bader charges (9 atoms, 288 k-points, spin-polarised): 1.9 min on 16 vCPUs (Intel Xeon)."]}}